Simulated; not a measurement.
{"formula": "Ba2B10O17", "space_group": "P-1", "property": "relaxed structure and ground state", "method": {"name": "vdW-DF3-opt2", "program": "VASP 6.6.1", "in_general": "The crystal is relaxed with density functional theory in VASP, a plane-wave PAW code, using vdW-DF3-opt2, a nonlocal van der Waals functional, with spin. DFT starts from a learned potential's guess (PET-MAD or PET-OMat) where that lies near the starting structure, and from the starting structure too where the guess goes far. A few collinear magnetic orders are tried wherever a moment survives, and the relaxation keeps the starting symmetry unless such an order lowers it. All this is at 0 K, for perfectly ordered crystals, without zero-point energy, spin–orbit coupling or a Hubbard U. VASP gives the energies, forces and stresses, and our own optimiser moves the atoms and the cell, with the stress corrected for the finite cutoff."}, "structure": {"cell": {"a": 6.72, "b": 9.818, "c": 9.982, "alpha": 77.19, "beta": 83.36, "gamma": 73.68}, "sites": [["Ba", "2i", 0.2251, 0.4757, 0.2004], ["Ba", "2i", 0.2538, 0.02, 0.2771], ["B", "2i", 0.0188, 0.7702, 0.4714], ["B", "2i", 0.1427, 0.2533, 0.9836], ["B", "2i", 0.2031, 0.7029, 0.8817], ["B", "2i", 0.2371, 0.5061, 0.5259], ["B", "2i", 0.2446, 0.11, 0.7008], ["B", "2i", 0.2548, 0.9941, 0.9568], ["B", "2i", 0.2777, 0.8052, 0.6294], ["B", "2i", 0.3022, 0.389, 0.7791], ["B", "2i", 0.3538, 0.2434, 0.4748], ["B", "2i", 0.4846, 0.7321, 0.0183], ["O", "2i", 0.0484, 0.1319, 0.6633], ["O", "2i", 0.0468, 0.6525, 0.9595], ["O", "2i", 0.118, 0.1043, 0.0111], ["O", "2i", 0.1219, 0.625, 0.4422], ["O", "2i", 0.1551, 0.3164, 0.8351], ["O", "2i", 0.1566, 0.7848, 0.7523], ["O", "2i", 0.1601, 0.2296, 0.4297], ["O", "2i", 0.1772, 0.8313, 0.5113], ["O", "2i", 0.2452, 0.4998, 0.6653], ["O", "2i", 0.3199, 0.2536, 0.0533], ["O", "2i", 0.3216, 0.0131, 0.8197], ["O", "2i", 0.3397, 0.8688, 0.0462], ["O", "2i", 0.3491, 0.3964, 0.4621], ["O", "2i", 0.3938, 0.1627, 0.6161], ["O", "2i", 0.3952, 0.6614, 0.9327], ["O", "2i", 0.4801, 0.8091, 0.6285], ["O", "2i", 0.4807, 0.3675, 0.8423]], "relaxed_in": "vdW-DF3-opt2", "starting_structure": "a measured one from the Crystallography Open Database", "before_relaxation": {"space_group": "P-1", "cell": {"a": 6.713, "b": 9.87, "c": 10, "alpha": 76.86, "beta": 83.2, "gamma": 73.33}, "sites": [["Ba", "2i", 0.2269, 0.4766, 0.2026], ["Ba", "2i", 0.2517, 0.0198, 0.2783], ["B", "2i", 0.0182, 0.7677, 0.4733], ["B", "2i", 0.1418, 0.2532, 0.9828], ["B", "2i", 0.2059, 0.7041, 0.8825], ["B", "2i", 0.2378, 0.5043, 0.5288], ["B", "2i", 0.2439, 0.1106, 0.6989], ["B", "2i", 0.2587, 0.995, 0.9553], ["B", "2i", 0.2772, 0.8027, 0.6299], ["B", "2i", 0.3035, 0.3872, 0.7813], ["B", "2i", 0.3543, 0.2433, 0.4757], ["B", "2i", 0.487, 0.7331, 0.0173], ["O", "2i", 0.0475, 0.135, 0.6623], ["O", "2i", 0.0517, 0.6559, 0.9628], ["O", "2i", 0.123, 0.1037, 0.0101], ["O", "2i", 0.1233, 0.6236, 0.4456], ["O", "2i", 0.1565, 0.3162, 0.8349], ["O", "2i", 0.157, 0.7825, 0.7529], ["O", "2i", 0.1627, 0.2303, 0.429], ["O", "2i", 0.1735, 0.8308, 0.5133], ["O", "2i", 0.248, 0.4976, 0.6664], ["O", "2i", 0.3154, 0.2558, 0.0539], ["O", "2i", 0.3202, 0.0135, 0.8183], ["O", "2i", 0.3457, 0.8702, 0.0435], ["O", "2i", 0.3471, 0.3961, 0.4653], ["O", "2i", 0.3942, 0.1611, 0.6153], ["O", "2i", 0.3974, 0.6653, 0.9311], ["O", "2i", 0.4782, 0.8061, 0.6269], ["O", "2i", 0.4793, 0.3664, 0.8446]]}}, "values": {"volume_Å3_per_atom": 10.61, "density_g_per_cm3": 3.53, "formation_energy_eV_per_atom": -2.732, "band_gap_eV": 5.77, "least_direct_gap_eV": 5.81, "magnetic_order": "none"}, "measured": ["Measured at an unlisted temperature: a = 6.713 Å, b = 9.870 Å, c = 10.000 Å, α = 76.86°, β = 83.20° and γ = 73.33° (Liu et al., Dalton Transactions, 2014; COD 7031260). The relaxed volume is 0.3% smaller. In the measured cell, the relaxed fractional coordinates put every atom within 0.07 Å of its measured place."], "notes_on_the_results": {"notes": ["Relaxed Ba₂B₁₀O₁₇: space group P-1, 58 atoms in the primitive cell, 10.61 Å³ per atom, 3.53 g/cm³", "Neighbours: Ba1 has 12 O at 2.71 to 3.25 Å. Ba2 has 10 O at 2.70 to 3.11 Å [1 more O at 3.54 Å]. B1, B2, B9 and B10 have 4 O at 1.45 to 1.51 Å. B3, B4, B5, B6, B7 and B8 have 3 O at 1.36 to 1.40 Å. O1, O3, O4, O5, O6, O8, O11, O12, O13, O14 and O17 have 2 B at 1.36 to 1.51 Å (119 to 135° apart) and 1 Ba at 2.70 to 3.01 Å. O2 has 2 B at 1.37 and 1.48 Å (124° apart) and 2 Ba at 2.81 and 3.21 Å. O7, O10 and O15 have 2 B at 1.36 to 1.48 Å (119 to 129° apart) and 2 Ba at 2.72 to 3.17 Å. O9 has 2 B at 1.39 Å (135° apart) and 1 Ba at 3.25 Å. O16 has 2 B at 1.37 and 1.49 Å (124° apart) and 2 Ba at 3.11 and 3.20 Å. The shortest Ba–B distance is 3.18 Å.", "Formation energy: −2.732 eV per atom, from bcc Ba (space group Im-3m), α-rhombohedral B (space group R-3m) and O₂ molecules.", "Magnetism: no moments survive from a start with parallel spins.", "Band gap (vdW-DF3-opt2): 5.77 eV, indirect, from the zone-boundary point k = (0.5, 0, 0) to the zone-boundary point k = (0, 0, 0.5). The least direct gap is 5.81 eV, at the zone-boundary point k = (0.5, 0, 0). Here k is in the reciprocal axes of the conventional cell."]}, "run_times": {"this_calculation": ["The learned potential PET-MAD, first guess at the structure, which DFT may not use (58 atoms): 33 s on 4 vCPUs (AMD EPYC).", "VASP, vdW-DF3-opt2 single point, 2 runs (58 atoms): 6.4 min (12 k-points, spin-polarised, light settings) and 16 min (40 k-points) on 32 vCPUs (Intel Xeon).", "The learned potential PET-OMat, finite-difference Hessian to precondition DFT's relaxation (58 atoms): 25 s on 4 vCPUs (Intel Xeon).", "VASP, vdW-DF3-opt2 relaxation (58 atoms, 12 k-points, 5 steps): 38 min on 32 vCPUs (Intel Xeon).", "VASP, vdW-DF3-opt2 single point with band energies (58 atoms, 18 k-points, bands at 122 k-points): 50 min on 32 vCPUs (Intel Xeon).", "Together these used 59 vCPU-hours."]}}